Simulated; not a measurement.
{"formula": "C8H2I3NO4Pb", "space_group": "P3_1", "property": "electric field gradients and quadrupole couplings", "method": {"name": "r²SCAN+rVV10", "program": "dft", "known_error": "In our tests on 74 crystals, 83 quadrupole couplings of various elements lay typically 10% from the measured ones, and within 25% four times in five, though small ones can be far off."}, "notes": ["The gradients are for atoms at rest. Vzz is the tensor's principal value of largest size. A coupling is the size of eQVzz/h, for the isotope's tabulated quadrupole moment Q (Stone, IAEA, INDC(NDS)-0833, 2021). A site's number counts its element's sites in the structure's order.", "Spin–orbit coupling is left out, which can move the gradients at and beside Pb and I. In our tests it moved some heavy elements' by next to nothing, and Bi's in Bi₂Se₃ by over half.", "We haven't compared a gradient at Pb with measurement, so the known error doesn't cover it.", "Our tests had no ²H, and no ¹⁴N in a molecule. Where water or a CH₃, NH₃ or NH₄ group turns, a measured coupling is an average, and can be far smaller.", "The remaining notes are on the crystal's structure and ground state.", "The gap in r²SCAN+rVV10 is typically 20 to 30% too narrow, by our tests."], "caution": "Some of these results are doubtful; see the notes after them.", "values": {"sites": {"Pb": {"Vzz_1e21_V_per_m2": 9.02, "asymmetry": 0.94}, "C1": {"Vzz_1e21_V_per_m2": 3.74, "asymmetry": 0.27}, "C2": {"Vzz_1e21_V_per_m2": 1.53, "asymmetry": 0.21}, "C3": {"Vzz_1e21_V_per_m2": 3.44, "asymmetry": 0.12}, "C4": {"Vzz_1e21_V_per_m2": 2.62, "asymmetry": 0.53}, "C5": {"Vzz_1e21_V_per_m2": 2.38, "asymmetry": 0.7}, "C6": {"Vzz_1e21_V_per_m2": 1.81, "asymmetry": 0.98}, "C7": {"Vzz_1e21_V_per_m2": 2.22, "asymmetry": 0.16}, "C8": {"Vzz_1e21_V_per_m2": 2.3, "asymmetry": 0.76}, "O1": {"Vzz_1e21_V_per_m2": -10.9, "asymmetry": 0.82, "isotope": "17O", "quadrupole_coupling_size_MHz": 6.72, "highest_NQR_line_MHz": 1.83}, "O2": {"Vzz_1e21_V_per_m2": -10.1, "asymmetry": 0.74, "isotope": "17O", "quadrupole_coupling_size_MHz": 6.24, "highest_NQR_line_MHz": 1.72}, "O3": {"Vzz_1e21_V_per_m2": -12.6, "asymmetry": 0.47, "isotope": "17O", "quadrupole_coupling_size_MHz": 7.81, "highest_NQR_line_MHz": 2.25}, "O4": {"Vzz_1e21_V_per_m2": -12.5, "asymmetry": 0.63, "isotope": "17O", "quadrupole_coupling_size_MHz": 7.71, "highest_NQR_line_MHz": 2.17}, "N": {"Vzz_1e21_V_per_m2": -7.44, "asymmetry": 0.43, "isotope": "14N", "quadrupole_coupling_size_MHz": 3.68, "highest_NQR_line_MHz": 3.15}, "H1": {"Vzz_1e21_V_per_m2": 3.55, "asymmetry": 0.16, "isotope": "2H", "quadrupole_coupling_size_MHz": 0.245, "highest_NQR_line_MHz": 0.193}, "H2": {"Vzz_1e21_V_per_m2": 3.11, "asymmetry": 0.14, "isotope": "2H", "quadrupole_coupling_size_MHz": 0.215, "highest_NQR_line_MHz": 0.169}, "I1": {"Vzz_1e21_V_per_m2": 109, "asymmetry": 0.04, "Vzz_axis": "at right angles to c (towards a neighbouring C)", "isotope": "127I", "quadrupole_coupling_size_MHz": 1813, "highest_NQR_line_MHz": 544}, "I2": {"Vzz_1e21_V_per_m2": 107, "asymmetry": 0.11, "Vzz_axis": "at right angles to c (towards a neighbouring C)", "isotope": "127I", "quadrupole_coupling_size_MHz": 1780, "highest_NQR_line_MHz": 533}, "I3": {"Vzz_1e21_V_per_m2": 111, "asymmetry": 0.03, "Vzz_axis": "at right angles to c (towards a neighbouring C)", "isotope": "127I", "quadrupole_coupling_size_MHz": 1846, "highest_NQR_line_MHz": 554}}}, "structure": {"cell": {"a": 9.342, "c": 12.066}, "sites": [["Pb", "3a", 0.0433, 0.1456, -0.0039], ["C", "3a", 0.1941, 0.0583, 0.2384], ["C", "3a", 0.3744, 0.1765, 0.217], ["C", "3a", 0.3947, 0.2165, 0.866], ["C", "3a", 0.4286, 0.344, 0.2042], ["C", "3a", 0.4907, 0.1249, 0.2128], ["C", "3a", 0.5383, 0.1336, 0.5202], ["C", "3a", 0.5787, 0.3412, 0.8673], ["C", "3a", 0.5962, 0.3045, 0.5233], ["O", "3a", 0.088, 0.0238, 0.1633], ["O", "3a", 0.1535, 0.0006, 0.3349], ["O", "3a", 0.3239, 0.1737, 0.958], ["O", "3a", 0.3312, 0.1704, 0.7717], ["N", "3a", 0.3726, 0.0205, 0.5049], ["H", "3a", 0.0937, 0.4455, 0.8179], ["H", "3a", 0.3139, 0.0549, 0.4485], ["I", "3a", 0.1296, 0.5418, 0.5507], ["I", "3a", 0.1702, 0.7469, 0.882], ["I", "3a", 0.42, 0.3817, 0.5166]], "relaxed_in": "r²SCAN+rVV10", "starting_structure": "a measured one from the Crystallography Open Database"}, "ground_state": {"method": "r²SCAN+rVV10", "program": "dft", "energy_above_hull_meV_per_atom": 302, "magnetic_order": "none"}, "notes_on_the_results": {"notes": ["By Löwdin's projections, I1's p orbital along the axis of Vzz holds 1.11 electrons, and the two across it 1.93 each on average; I2's p orbital along the axis of Vzz holds 1.11 electrons, and the two across it 1.89 each on average; I3's p orbital along the axis of Vzz holds 1.10 electrons, and the two across it 1.92 each on average. These counts move charge from anions to cations, so they compare only between sites with like neighbours, and to about 0.03 electron. In our tests such counts followed large changes of a gradient, but not always those of about 10%.", "Where the asymmetry is near 1, Vzz's sign and axis say little."]}, "run_times": {"this_property": ["r²SCAN+rVV10 single point with electric field gradients (57 atoms, 48 k-points): 36 s on 16 vCPUs (AMD EPYC).", "r²SCAN+rVV10 single point (57 atoms, 48 k-points): 51 s on 16 vCPUs (AMD EPYC).", "Together these used 23 vCPU-minutes."]}}